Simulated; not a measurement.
{"formula": "YTe3", "space_group": "Cmcm", "property": "relaxed structure and ground state", "method": {"name": "r²SCAN0", "program": "dft", "in_general": "The crystal is relaxed with density functional theory in a plane-wave PAW code, using r²SCAN0, a hybrid of r²SCAN with a quarter of exact exchange, with spin. DFT starts from a learned potential's guess (PET-MAD or PET-OMat) where that lies near the starting structure, and from the starting structure too where the guess goes far. A few collinear magnetic orders are tried wherever a moment survives, and the relaxation keeps the starting symmetry unless such an order lowers it. All this is at 0 K, for perfectly ordered crystals, without zero-point energy, spin–orbit coupling, a Hubbard U or long-range dispersion forces. Here r²SCAN relaxes each crystal first and searches its magnetic orders. r²SCAN0 then relaxes it again on a coarser k-mesh, and its energy is corrected to the usual mesh by the change that r²SCAN shows between the two. In HSE06, where we tested it, that leaves an error of about 2 meV per atom in an insulator, and up to 20 in a metal. Where both functionals give a crystal no moments and a gap of over 0.15 eV, and r²SCAN shows that the coarser mesh displaces its structure, that is corrected in the same way."}, "notes": ["r²SCAN0 began from r²SCAN's result, and ran on a coarser k-mesh. Its energy is corrected to the usual mesh by the change that r²SCAN shows between the two, which in a metal leaves it uncertain by 5 to 20 meV per atom."], "values": {"volume_Å3_per_atom": 30.28, "density_g_per_cm3": 6.47, "formation_energy_eV_per_atom": -1.113, "band_gap_eV": 0.0, "magnetic_order": "none"}, "structure": {"cell": {"a": 4.297, "b": 26.103, "c": 4.319}, "sites": [["Y", "4c", 0, 0.1713, 0.25], ["Te", "4c", 0, 0.2935, 0.25], ["Te", "4c", 0, 0.5745, 0.25], ["Te", "4c", 0, 0.9252, 0.25]], "relaxed_in": "r²SCAN0", "starting_structure": "a calculated one from the Materials Project", "before_relaxation": {"space_group": "Cmcm", "cell": {"a": 4.337, "b": 26.363, "c": 4.338}, "sites": [["Y", "4c", 0, 0.1716, 0.25], ["Te", "4c", 0, 0.2932, 0.25], ["Te", "4c", 0, 0.5756, 0.25], ["Te", "4c", 0, 0.9244, 0.25]]}}, "notes_on_the_results": {"notes": ["Relaxed YTe₃: space group Cmcm, 8 atoms in the primitive cell, 30.28 Å³ per atom, 6.47 g/cm³", "Neighbours: Y has 9 Te (4 at 3.18, 1 at 3.19 and 4 at 3.32 Å). Te1 has 5 Y (4 at 3.18 and 1 at 3.19 Å). Te2 has 4 Te at 3.05 Å and 2 Y at 3.32 Å. Te3 has 4 Te at 3.05 Å and 2 Y at 3.32 Å.", "The strongest bonds, judged by their lengths, form layers, and the shortest contact between those is Te–Te at 4.45 Å.", "Formation energy: −1.113 eV per atom, from hcp Y (space group P6_3/mmc, antiferromagnetic in the lowest state that our search found in r²SCAN0, unlike the real metal) and trigonal Te (space group P3_121).", "Magnetism: no moments. No lower state with moments came from a search in r²SCAN.", "r²SCAN had relaxed the crystal to 30.92 Å³ per atom.", "Band gap (r²SCAN0): none, so it is a metal."]}, "run_times": {"this_calculation": ["r²SCAN single point, 6 runs (8 atoms): from 5 s (72 k-points) to 13 s (480 k-points) on 4 vCPUs (AMD EPYC), summing to 50 s.", "r²SCAN relaxation, 2 runs (8 atoms): 14 s (144 k-points, 7 steps) and 16 s (480 k-points, 6 steps) on 16 vCPUs (AMD EPYC).", "r²SCAN0 relaxation (8 atoms, 72 k-points, 5 steps): 5.4 min on 16 vCPUs (AMD EPYC).", "Together these used 98 vCPU-minutes."]}}